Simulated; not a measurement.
{"material": "ZrO2 with Mg on 3.12% of the cation sites and compensating vacancies on 1.56% of the O sites, as a (111) film at +3% biaxial strain", "series": ["Fluorite oxides with 1 Mg on cation sites and 1 anion vacancy, in a cell of 32 formula units, as a (111) film at +3% strain: the host changes", "ZrO2 with 1 X on cation sites and 1 anion vacancy, in a cell of 32 formula units, as a (111) film at +3% strain: the element X changes", "ZrO2 with 1 Mg on cation sites and 1 anion vacancy, in a cell of 32 formula units, as a (111) film: the strain changes"], "method": "Plane-wave PAW DFT in our DFT code, with static nuclei, in a neutral periodic cell of 32 formula units, Zr31MgO63. Structures were searched with the learned potential PET-MAD, which also proposed the steps, and relaxed on r²SCAN+rVV10's forces at the k-point (¼, ¼, ¼). Values in r²SCAN, PBEsol and LDA are each relaxed again in that functional, on its own lattice, and HSE06's are single points on the r²SCAN+rVV10 structures. Energies, gaps and charges are taken on four k-points that include Γ, after a search for lower electronic states, which also tries spin in the main method, and in the others if the gap is narrow. A gap is between the last filled and the first empty level there, a defect's included. The smooth cutoff is centred at 570 eV, or 510 eV in HSE06. The film is a bulk cell with no surfaces, whose plane is held at this strain from the same composition's stress-free polar phase (positive is tensile). It can stretch and shear out of that plane. The polar phase's long axis is a, its polar and spacer layers alternate along b, and its polar axis is c. Space groups are those of the pure oxides. The starting state was tested for a plateau by relaxing its atoms further, towards 0.001 eV/Å, and then its cell if they moved, and any fall of over 0.5 meV per formula unit was kept. The reversed states and any minimum on a route weren't tested so. The cations are in one fixed quasi-random arrangement. Coordinations are Hoppe's effective ones, with their weighted bond lengths. The dopants' and vacancies' sites aren't searched again in the reversed state, so it can differ in energy. Uniform reversal is a climbing elastic band on which the rows of anions along c are held in step, as is the ions' net shift along a and b. The atoms are otherwise free. A barrier is its top over the starting state. That top wasn't tested for a second unstable direction, so a lower way may lie beside it. The polarisation is half the charge that a reversal moves along c, by Berry phases. Those phases, and the images' and the reversed state's energies, are at (¼, ¼, ¼). The steepest slope is the field along c at which the band's own path would run downhill throughout. Nothing is relaxed in a field, so it only estimates the intrinsic coercive field. Real films switch by nuclei and moving walls, at lower fields. The free path holds no atoms, and its barrier depends on the cell's size. It was searched with PET-MAD, on which its way between the saddles rests. The other methods have only the saddle that is highest in the main one.", "known_errors": ["The checks against measurements give mean differences, for r²SCAN+rVV10 unless another method is named. Our marks were set beforehand. A value's is in brackets, and changes between compositions or stresses have to be within 50% of their size, with 80% going the right way.", "The polarisation by the tetragonal route, against spontaneous ones inferred from Y-doped HfO2 films: 12% off on 3 values (mark 20%). This met our marks.", "That polarisation, against √3 times the remanent one of (111) HfO2 films with Ce, Y or Zr: 2.1 times as large on 5 values (mark 20%); the changes are 46% off; 2 of 2 go the right way. This missed our marks. A remanent value counts only the part of a film that is polar and switches.", "The steepest slope of a uniform reversal's energy against its polarisation, on the route where it's least, against the coercive fields along c of (111) HfO2 films with Ce, Y or Zr: 7.7 times as large on 5 values (mark 50%). This missed our marks. Films switch by nuclei and moving walls.", "Barriers have no measured values. Other dopants weren't checked, nor the effects of vacancies or strain.", "VASP's r²SCAN+rVV10 differs by 4% on 22 barriers (of 74 meV per formula unit on average).", "In undoped crystals, on 24 barriers (of 106 meV per formula unit on average), the differences from the RPA are 5% for r²SCAN+rVV10, 7% for r²SCAN, 5% for PBEsol, 9% for LDA and 12% for HSE06.", "The free path is searched twice, the second time harder, and the lower sound one is kept. ", "Our DFT code warns that the Berry phases' mesh is coarse, but 2×2×4 k-points changed 15 polarisations by 0.3% at most.", "Another quasi-random arrangement of the dopants changed 48 uniform barriers by 11% on average, and 37 meV per formula unit at most."], "doubts": ["Some of these results are doubtful; see the notes after them."], "starting_state": {"r²SCAN+rVV10": {"a_b_c_A": [5.326, 5.125, 5.131], "angles_deg": [92.3, 92.3, 92.0], "volume_per_cation_site_A3": 34.93, "by_element": {"Mg": {"coordination": 5.1, "bond_A": 2.115, "bader_charge_e": 1.77}, "Zr": {"coordination": 6.4, "bond_A": 2.149, "bader_charge_e": 2.69}, "O": {"coordination": 3.3, "bond_A": 2.15, "bader_charge_e": -1.35}}, "mean_anion_shifts_from_fluorite_A": {"tetragonal_along_a": 0.359, "polar_along_c": 0.217, "antipolar_along_c": 0.214}, "mean_stress_in_the_plane_GPa": 7.8}, "gap_eV": {"r²SCAN+rVV10": 4.09, "HSE06": 5.22}}, "uniform_reversal": {"by the tetragonal structure": {"motion": "The threefold oxygens go back through their fluorite sites, and the same layers end polar.", "no_band_to_a_reversed_state": "In r²SCAN+rVV10 the reversed state relaxed to a structure nearer to the tetragonal phase. It ended 0.27 Å rms from the pure tetragonal phase, with 0 atoms over 0.7 Å from its sites, and 28% of the way to the monoclinic phase.", "r²SCAN+rVV10": {"tetragonal_minimum": "a distorted one, in which only 18% of the Hf and Zr that could have eight bonds keep them", "anions'_mean_travel_against_the_cations_A": 0.246, "effective_charge_of_an_anion_over_that_travel_e": -1.94, "images": {"charge_switched_uC_per_cm2": [0.0, 7.9, 15.4, 20.6, 33.9, 39.8, 43.0], "energy_meV_per_formula_unit": [0.0, 5.3, 11.2, 12.3, 4.9, -7.0, -14.2], "largest_force_left_eV_per_A": 0.04}}, "top": {"r²SCAN+rVV10": {"a_b_c_A": [5.296, 5.138, 5.126], "angles_deg": [92.2, 92.7, 92.2], "volume_per_cation_site_A3": 34.78, "by_element": {"Mg": {"coordination": 4.5, "bond_A": 2.058, "bader_charge_e": 1.77}, "Zr": {"coordination": 6.1, "bond_A": 2.136, "bader_charge_e": 2.69}, "O": {"coordination": 3.1, "bond_A": 2.134, "bader_charge_e": -1.35}}, "mean_anion_shifts_from_fluorite_A": {"tetragonal_along_a": 0.33, "polar_along_c": 0.093, "antipolar_along_c": 0.106}, "mean_stress_in_the_plane_GPa": 5.7}, "gap_eV": {"r²SCAN+rVV10": 4.29, "HSE06": 5.44}}}, "with the layers changing roles": {"motion": "The spacer layers turn polar as the polar ones turn into spacers. Halfway is the Pbcn structure, or the tetragonal one where the antipolar shift vanishes.", "barrier_meV_per_formula_unit": {"r²SCAN+rVV10": 17.0, "r²SCAN": 13.2, "PBEsol": 18.4, "LDA": 21.8, "HSE06": 12.8}, "polarisation_uC_per_cm2": {"r²SCAN+rVV10": 38.1, "r²SCAN": 34.8, "PBEsol": 36.6, "LDA": 38.6}, "steepest_slope_as_a_field_there_and_back_MV_per_cm": {"r²SCAN+rVV10": [8.2, 4.6], "r²SCAN": [10.5, 5.0], "PBEsol": [8.0, 4.3], "LDA": [8.0, 3.7]}, "reversed_state's_energy_meV_per_formula_unit": {"r²SCAN+rVV10": 10.9, "r²SCAN": 9.4, "PBEsol": 11.5, "LDA": 15.3}, "antipolar_shift_near_halfway_A": {"r²SCAN+rVV10": 0.01, "r²SCAN": 0.0, "PBEsol": 0.01, "LDA": 0.01}, "r²SCAN+rVV10": {"note": "A structure on the way lies below both polar states, so they're only metastable against it.", "polarisation_normal_to_the_film_uC_per_cm2": 21.4, "anions'_mean_travel_against_the_cations_A": 0.431, "effective_charge_of_an_anion_over_that_travel_e": -1.96, "images": {"charge_switched_uC_per_cm2": [0.0, 4.8, 10.2, 14.6, 19.7, 25.8, 31.7, 39.8, 43.6, 49.7, 55.5, 60.9, 66.3, 71.3, 76.2], "energy_meV_per_formula_unit": [0.0, 1.7, 5.2, 7.6, 8.3, 6.5, 1.2, -2.6, 3.8, 11.1, 15.5, 16.9, 15.5, 12.6, 10.9], "largest_force_left_eV_per_A": 0.07}}, "top": {"r²SCAN+rVV10": {"a_b_c_A": [5.318, 5.133, 5.12], "angles_deg": [92.3, 92.5, 92.0], "volume_per_cation_site_A3": 34.86, "by_element": {"Mg": {"coordination": 4.5, "bond_A": 2.062, "bader_charge_e": 1.77}, "Zr": {"coordination": 6.1, "bond_A": 2.135, "bader_charge_e": 2.69}, "O": {"coordination": 3.1, "bond_A": 2.136, "bader_charge_e": -1.35}}, "mean_anion_shifts_from_fluorite_A": {"tetragonal_along_a": 0.343, "polar_along_c": -0.125, "antipolar_along_c": 0.139}, "mean_stress_in_the_plane_GPa": 5.4}, "gap_eV": {"r²SCAN+rVV10": 4.19, "HSE06": 5.33}}}, "across the cation planes": {"motion": "The threefold oxygens go on through a plane of cations, by the Pbcm structure. That moves charge the opposite way to the other two routes.", "barrier_meV_per_formula_unit": {"r²SCAN+rVV10": 150.0, "r²SCAN": 160.2, "PBEsol": 149.9, "LDA": 153.5, "HSE06": 175.8}, "polarisation_uC_per_cm2": {"r²SCAN+rVV10": 75.1, "r²SCAN": 78.0, "PBEsol": 77.8, "LDA": 77.1}, "steepest_slope_as_a_field_there_and_back_MV_per_cm": {"r²SCAN+rVV10": [15.1, 14.9], "r²SCAN": [15.2, 15.3], "PBEsol": [15.0, 16.5], "LDA": [15.9, 16.9]}, "reversed_state's_energy_meV_per_formula_unit": {"r²SCAN+rVV10": -2.9, "r²SCAN": -5.1, "PBEsol": -2.8, "LDA": 0.7}, "r²SCAN+rVV10": {"polarisation_normal_to_the_film_uC_per_cm2": 42.1, "anions'_mean_travel_against_the_cations_A": 0.831, "effective_charge_of_an_anion_over_that_travel_e": -2.0, "images": {"charge_switched_uC_per_cm2": [0.0, 9.6, 21.6, 36.1, 53.7, 73.5, 93.2, 111.7, 127.5, 140.3, 150.1], "energy_meV_per_formula_unit": [0.0, 8.5, 42.0, 88.7, 131.2, 149.4, 131.3, 88.4, 38.5, 5.3, -2.9], "largest_force_left_eV_per_A": 0.07}}, "top": {"r²SCAN+rVV10": {"a_b_c_A": [5.348, 5.075, 5.104], "angles_deg": [93.2, 92.4, 92.3], "volume_per_cation_site_A3": 34.52, "by_element": {"Mg": {"coordination": 4.9, "bond_A": 2.094, "bader_charge_e": 1.77}, "Zr": {"coordination": 6.0, "bond_A": 2.141, "bader_charge_e": 2.67}, "O": {"coordination": 3.1, "bond_A": 2.13, "bader_charge_e": -1.34}}, "mean_anion_shifts_from_fluorite_A": {"tetragonal_along_a": 0.327, "polar_along_c": 0.621, "antipolar_along_c": 0.622}, "mean_stress_in_the_plane_GPa": 9.6}, "gap_eV": {"r²SCAN+rVV10": 3.93, "HSE06": 4.97}}}}, "easiest_uniform_route": {"r²SCAN+rVV10": "with the layers changing roles", "r²SCAN": "with the layers changing roles", "PBEsol": "with the layers changing roles", "LDA": "with the layers changing roles", "HSE06": "with the layers changing roles"}, "lowest_free_path_found": {"search": "PET-MAD relaxed 8 paths, towards 2 reversed states. The one that was kept, by its r²SCAN+rVV10 top, began as the route with the layers changing roles, taken as a moving front. It has 2 high summits in PET-MAD, of which r²SCAN+rVV10 refined 1.", "barrier_meV_per_formula_unit": {"r²SCAN+rVV10": 12.9, "r²SCAN": 10.2, "PBEsol": 13.1, "LDA": 16.9, "HSE06": 8.7}, "r²SCAN+rVV10": {"barrier_eV_per_cell": 0.41, "barrier_over_the_lowest_uniform_one": 0.76, "rows_of_oxygen_at_the_top": {"under a fifth of the way": 0, "on their way": 7, "over four fifths of the way": 9}}, "top": {"r²SCAN+rVV10": {"a_b_c_A": [5.327, 5.125, 5.121], "angles_deg": [92.4, 92.4, 92.0], "volume_per_cation_site_A3": 34.86, "by_element": {"Mg": {"coordination": 4.6, "bond_A": 2.067, "bader_charge_e": 1.77}, "Zr": {"coordination": 6.1, "bond_A": 2.136, "bader_charge_e": 2.69}, "O": {"coordination": 3.2, "bond_A": 2.137, "bader_charge_e": -1.35}}, "mean_anion_shifts_from_fluorite_A": {"tetragonal_along_a": 0.352, "polar_along_c": -0.154, "antipolar_along_c": 0.161}, "mean_stress_in_the_plane_GPa": 5.3}, "gap_eV": {"r²SCAN+rVV10": 4.15, "HSE06": 5.28}}}, "changes": {"from": "ZrO2 with Mg on 3.12% of the cation sites and compensating vacancies on 1.56% of the O sites, as a (111) film at 0% biaxial strain", "the barrier to uniform reversal with the layers changing roles, in meV per formula unit": {"r²SCAN+rVV10": -25.7, "r²SCAN": -27.8, "PBEsol": -23.6, "LDA": -19.2, "HSE06": -27.8, "methods_agree_on_the_sign": "yes"}, "the barrier to uniform reversal across the cation planes, in meV per formula unit": {"r²SCAN+rVV10": 22.3, "r²SCAN": 22.0, "PBEsol": 18.4, "LDA": 23.0, "HSE06": 19.1, "methods_agree_on_the_sign": "yes"}, "the barrier on the lowest free path found, in meV per formula unit": {"r²SCAN+rVV10": -15.7, "r²SCAN": -19.1, "PBEsol": -14.9, "LDA": -6.0, "HSE06": -20.6, "methods_agree_on_the_sign": "yes", "note": "The two paths lead to different reversed states, by different routes, which the methods can rank differently. The two paths differ in kind, as only one has its rows in step at its top."}, "the polarisation that reverses across the cation planes, in μC/cm²": {"r²SCAN+rVV10": 9.5, "r²SCAN": 11.0, "PBEsol": 12.3, "LDA": 11.6, "methods_agree_on_the_sign": "yes"}}, "r²SCAN+rVV10_structure_at_the_top_with_the_layers_changing_roles": {"cell_A": [[10.632, -0.159, -0.255], [-0.207, 10.262, -0.255], [-0.207, -0.159, 10.238]], "fractional_positions": {"Mg": "0.0358 0.0118 0.0306", "Zr": "0.0154 0.0073 0.5148; 0.9896 0.2495 0.2655; 0.9920 0.2517 0.7792; 0.0109 0.4952 0.0284; 0.0140 0.4934 0.5177; 0.9906 0.7581 0.2705; 0.0057 0.7350 0.7548; 0.2401 0.9880 0.2693; 0.2316 0.9923 0.7754; 0.2583 0.2458 0.0174; 0.2597 0.2504 0.5174; 0.2414 0.4909 0.2722; 0.2372 0.4907 0.7781; 0.2509 0.7532 0.0208; 0.2531 0.7539 0.5199; 0.5143 0.9979 0.0260; 0.5039 0.0070 0.5171; 0.4909 0.2556 0.2783; 0.4903 0.2615 0.7798; 0.5101 0.4957 0.0317; 0.5062 0.5026 0.5296; 0.4902 0.7525 0.2799; 0.4887 0.7586 0.7780; 0.7430 0.9832 0.2697; 0.7281 0.9980 0.7609; 0.7612 0.2397 0.0164; 0.7615 0.2473 0.5132; 0.7420 0.4850 0.2761; 0.7413 0.4930 0.7738; 0.7451 0.7378 0.0231; 0.7546 0.7461 0.5207", "O": "0.1788 0.1117 0.1268; 0.0922 0.1143 0.3708; 0.1739 0.1080 0.6190; 0.0895 0.1104 0.8698; 0.1004 0.3671 0.1492; 0.1475 0.3710 0.3998; 0.0972 0.3678 0.6482; 0.1453 0.3640 0.8996; 0.1707 0.6058 0.1212; 0.0852 0.6124 0.3740; 0.1570 0.6211 0.6356; 0.0830 0.5995 0.8734; 0.1030 0.8627 0.1459; 0.1444 0.8690 0.3952; 0.0947 0.8691 0.6377; 0.1330 0.8597 0.8906; 0.4251 0.1434 0.1156; 0.3429 0.1359 0.3735; 0.4230 0.1524 0.6167; 0.3365 0.1448 0.8646; 0.3520 0.3804 0.1498; 0.3945 0.3827 0.3993; 0.3468 0.3879 0.6480; 0.3927 0.3893 0.8979; 0.4166 0.6391 0.1230; 0.3349 0.6402 0.3745; 0.4128 0.6456 0.6223; 0.3313 0.6473 0.8692; 0.3530 0.8829 0.1462; 0.3918 0.8807 0.3965; 0.3435 0.8871 0.6471; 0.3925 0.8882 0.8964; 0.6758 0.0993 0.1202; 0.5891 0.1078 0.3668; 0.6666 0.1120 0.6156; 0.5868 0.1159 0.8743; 0.5993 0.3630 0.1515; 0.6450 0.3653 0.4022; 0.5953 0.3777 0.6556; 0.6473 0.3715 0.9016; 0.6671 0.6008 0.1299; 0.5845 0.6099 0.3793; 0.6647 0.6146 0.6303; 0.5868 0.6186 0.8846; 0.5976 0.8595 0.1460; 0.6457 0.8651 0.3976; 0.5885 0.8746 0.6453; 0.6543 0.8725 0.8976; 0.9212 0.1405 0.1141; 0.8420 0.1343 0.3703; 0.9183 0.1371 0.6195; 0.8377 0.1338 0.8656; 0.8498 0.3768 0.1485; 0.8933 0.3792 0.3957; 0.8451 0.3774 0.6495; 0.8935 0.3836 0.8968; 0.9145 0.6328 0.1228; 0.8321 0.6408 0.3709; 0.9099 0.6282 0.6128; 0.8406 0.6620 0.8681; 0.8466 0.8710 0.1418; 0.8937 0.8821 0.3993; 0.8467 0.8663 0.6766"}}, "notes_on_the_results": {"doubts": ["The cell that is listed as the polar phase is strongly distorted, and lies 25% of the way to the tetragonal phase. The other energies count from it.", "On the free path HSE06 has only a point at the r²SCAN+rVV10 top, and is much lower there. Its own top may lie elsewhere on that path and be higher."]}, "run_times": ["tighter r²SCAN+rVV10 relaxations of the phases in our DFT code, 6 runs (95 atoms): 39 to 148 s each on 8 vCPUs (AMD EPYC, Intel Xeon).", "one route's r²SCAN+rVV10 relaxations and elastic bands in our DFT code, with starts and steps from PET-MAD, 3 runs (95 atoms): 886 to 1,545 s each on 8 vCPUs (Intel Xeon).", "a search for paths with PET-MAD, and its r²SCAN+rVV10 saddles in our DFT code, 2 runs (95 atoms): 935 to 992 s each on 16 vCPUs (AMD EPYC, Intel Xeon).", "r²SCAN+rVV10 single points in our DFT code, with a search for lower electronic states and Bader charges (95 atoms): 1,108 s on 8 vCPUs (Intel Xeon).", "the phases, bands and saddle relaxed again in r²SCAN, in our DFT code, with steps from PET-MAD (95 atoms): 1,951 s on 8 vCPUs (Intel Xeon).", "tighter r²SCAN relaxations of the phases in our DFT code (95 atoms): 345 s on 8 vCPUs (Intel Xeon).", "r²SCAN single points in our DFT code, with a search for lower electronic states (95 atoms): 449 s on 8 vCPUs (Intel Xeon).", "the phases, bands and saddle relaxed again in PBEsol, in our DFT code, with steps from PET-MAD (95 atoms): 1,111 s on 8 vCPUs (Intel Xeon).", "tighter PBEsol relaxations of the phases in our DFT code (95 atoms): 470 s on 8 vCPUs (Intel Xeon).", "PBEsol single points in our DFT code, with a search for lower electronic states (95 atoms): 318 s on 8 vCPUs (Intel Xeon).", "the phases, bands and saddle relaxed again in LDA, in our DFT code, with steps from PET-MAD (95 atoms): 921 s on 8 vCPUs (Intel Xeon).", "tighter LDA relaxations of the phases in our DFT code (95 atoms): 175 s on 8 vCPUs (Intel Xeon).", "LDA single points in our DFT code, with a search for lower electronic states (95 atoms): 122 s on 8 vCPUs (AMD EPYC 9755).", "HSE06 single points in our DFT code, with a search for lower electronic states (95 atoms): 2,641 s on 16 vCPUs (Intel Xeon).", "r²SCAN+rVV10 single points in our DFT code, with a search for lower electronic states and Berry phases (95 atoms): 1,121 s on 8 vCPUs (AMD EPYC).", "r²SCAN single points in our DFT code, with a search for lower electronic states and Berry phases (95 atoms): 882 s on 8 vCPUs (Intel Xeon).", "PBEsol single points in our DFT code, with a search for lower electronic states and Berry phases (95 atoms): 384 s on 8 vCPUs (Intel Xeon).", "LDA single points in our DFT code, with a search for lower electronic states and Berry phases (95 atoms): 299 s on 8 vCPUs (Intel Xeon).", "HSE06 single points in our DFT code, with a search for lower electronic states (95 atoms): 13 s on one H100."]}